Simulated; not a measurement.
{"formula": "MgGaVO4", "space_group": "Imma", "property": "electronic permittivity and Born charges", "method": {"name": "HSE06 perturbation theory, with the ions held, on the structure from r²SCAN+U (U = 1 eV on V), in its magnetic order and averaged over that order's domains", "program": "dft", "known_error": "In our tests of HSE06 on 15 magnetic insulators, beside four in which it gave no value or didn't finish, the electronic permittivity was typically 6% from the measured one, and no crystal's mean error was much over 10%, except in two compounds of Eu, whose values were 20 and 51% too high."}, "notes": ["The indices and the reflectance, at normal incidence, hold well below the gap and above the vibrations, and the polarisability is by Clausius and Mossotti's relation. A single permittivity is a mean over directions, and the single index and the reflectance follow from the mean electronic permittivity. The principal indices are listed lowest first, and the birefringence is their spread.", "Tensors have x along a and y in the plane of a and b, and a Born tensor is that of the atom at its site's listed position, with a row for each direction of the field. An element's sites are numbered in the structure's order.", "The remaining notes are on the crystal's structure and ground state.", "In our tests on oxides, the gap in r²SCAN with a U missed measured ones by 0.5 eV on average, and was about as often too wide as too narrow.", "r²SCAN+U can choose the wrong magnetic order, or give one to a crystal that really has none."], "caution": "Some of these results are doubtful; see the notes after them.", "values": {"electronic_permittivity": 3.82, "refractive_index": 1.96, "principal_refractive_indices": [1.918, 1.965, 1.983], "birefringence": 0.065, "reflectance_below_the_gap": 0.105, "electronic_polarisability_Å3_per_formula_unit": 8.34, "electronic_permittivity_tensor": [[3.68, 0, 0], [0, 3.86, 0], [0, 0, 3.93]], "born_charges_e": [{"site": "Mg", "mean": 2.05, "tensor": [[1.98, 0, 0.28], [0, 2.12, 0], [0.48, 0, 2.06]]}, {"site": "Ga", "mean": 3.1, "tensor": [[3.38, 0, 0], [0, 2.68, 0], [0, 0, 3.22]]}, {"site": "V", "mean": 3.24, "tensor": [[2.77, 0, 0], [0, 3.3, -0.31], [0, -0.23, 3.66]]}, {"site": "O1", "mean": -2.07, "tensor": [[-1.59, 0, 0], [0, -1.9, 0.37], [0, 0.28, -2.72]]}, {"site": "O2", "mean": -2.12, "tensor": [[-2.48, 0, 0.35], [0, -2.15, 0], [0.4, 0, -1.75]]}]}, "structure": {"cell": {"a": 5.899, "b": 5.883, "c": 8.304}, "sites": [["Mg", "4c", 0.25, 0.25, 0.25], ["Ga", "4e", 0, 0.25, 0.6313], ["V", "4a", 0, 0, 0], ["O", "8h", 0, 0.0076, 0.238], ["O", "8i", 0.2418, 0.25, 0.0015]], "relaxed_in": "r²SCAN+U (U = 1 eV on V)", "starting_structure": "a calculated one from the Alexandria database"}, "ground_state": {"method": "r²SCAN+U", "program": "dft", "energy_above_hull_meV_per_atom": 0, "magnetic_order": "antiferromagnetic"}, "notes_on_the_results": {"notes": ["Where the gap without exact exchange is narrow or closed, as it is here, HSE06's electronic permittivity can be far off.", "The structure's stability wasn't tested in HSE06. In r²SCAN+U a vibration at Γ is imaginary, at 168i cm⁻¹."]}, "run_times": {"this_property": ["HSE06 single point (28 atoms, 18 k-points, spin-polarised): 5.9 min on 16 vCPUs (AMD EPYC).", "HSE06 DFPT permittivity and Born charges with their ground state (28 atoms, 18 k-points, further k-points of its own for the field's response, spin-polarised): 3.3 min on 32 vCPUs (AMD EPYC).", "Together these used 3.3 vCPU-hours."]}}